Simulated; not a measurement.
{"formula": "Rb4Y3PaSe8", "space_group": "R-3m", "property": "Bader charges", "method": {"name": "r²SCAN+rVV10, with Bader's analysis of the density", "program": "our DFT code", "known_error": "In our tests on over 100 crystals, our DFT code's and VASP's mean charges of an element differed by 0.01 e in the median, and by about 0.3 e at most, in perchlorates, where our DFT code's match a calculation with all the electrons."}, "notes": ["A Bader charge is not an oxidation state: in a salt it's usually smaller, and in an alloy it also counts how the atoms share the space.", "Our own script averages the atoms' charges, and gives any maximum of the density on a bond between two like atoms of a non-metal or metalloid to those atoms.", "Electrons between the atoms, as in an electride, count as an atom's unless the density has a maximum there.", "The values leave out spin–orbit coupling.", "The remaining notes are on the crystal's structure and ground state.", "Few compounds of Pa have been made, so a missing competing phase is likelier than usual.", "A partly filled 5f shell has several states in r²SCAN, and a calculation can end in one that is up to 0.1 eV per atom above the lowest, with another gap and another ranking of the magnetic orders.", "r²SCAN+rVV10 can give a metal moments that are too large, or that the real one lacks, and can choose the wrong order."], "caution": "The crystal's structure or ground state is in some doubt; see the notes after the results.", "values": {"mean_charges_e": {"Rb": 0.78, "Y": 1.94, "Pa": 2.0, "Se": -1.37}, "mean_basin_volumes_Å3": {"Rb": 28.1, "Y": 15.7, "Pa": 22.5, "Se": 38.1}}, "structure": {"cell": {"a": 8.43, "c": 23.728}, "sites": [["Rb", "3a", 0, 0, 0], ["Rb", "9e", 0.5, 0, 0], ["Y", "9d", 0.5, 0, 0.5], ["Pa", "3b", 0, 0, 0.5], ["Se", "6c", 0, 0, 0.2326], ["Se", "18h", 0.1654, 0.8346, 0.1]], "relaxed_in": "r²SCAN+rVV10", "starting_structure": "a calculated one from the Alexandria database"}, "ground_state": {"method": "r²SCAN+rVV10", "program": "our DFT code", "energy_above_hull_meV_per_atom": 20, "magnetic_order": "ferromagnetic", "kind_of_order_is_decided_in_this_method": false}, "notes_on_the_results": {"notes": ["The remaining notes are on the crystal's structure and ground state.", "The ground state's moments on protactinium are the spins alone, without the orbital moments that spin–orbit coupling brings. The real moments on protactinium, and their order, may be quite different, or they may vanish.", "The magnetic order is undecided, since an order that lay near or below parallel spins in rougher runs has no final run on this structure.", "The ground state's Fermi level lies about 0.5 eV above a gap of about 2.1 eV, with 2 electrons between them for every 16 atoms. r²SCAN puts the filled 5f levels of protactinium too high and the empty ones too low, which can close a gap, and then makes its magnetic order unreliable.", "Spin–orbit coupling takes the ground state's density of states at the Fermi level from 0.40 to 0.49 per eV per atom."]}, "run_times": {"this_property": ["Our DFT code, r²SCAN+rVV10 single point with Bader charges (32 atoms, 224 k-points, spin-polarised): 14 min on 16 vCPUs (AMD EPYC)."]}}